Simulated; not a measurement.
{"formula": "CaRh2IrGa4", "space_group": "R-3m", "property": "orbital make-up of the electronic states", "method": {"name": "r²SCAN, with Löwdin's projections of the states", "program": "our DFT code", "known_error": "In our tests on 61 crystals, our DFT code and VASP agreed within 0.05 eV on a centre and 1 point on a share nine times in ten, but another choice of orbitals often changes a share by 10 to 60% of itself, and typically moves a centre by 0.1 eV, or by 0.3 for an early metal's d and 0.7 for a metal's p."}, "notes": ["Our DFT code projects the states on free atoms' orbitals, made orthogonal by Löwdin's method, and our own script averages over energy, so counts and shares are approximate.", "A shell's centre is the mean energy of the middle 80% of its filled states, over all its element's atoms, and its marks are the means around their 10% and 90% points. Its count includes its share of the bonds, so a formally empty shell has one too.", "Energies are from the Fermi level, and states are counted down to −12 eV, or −17 for Ga 4s and Ga 4p. A shell may have gaps between its marks, so its centre is a mean and needn't be a level. Weight in a distant band can pull a mark far out, and the centre too.", "Densities of states are of both spins, and are converged to about 5%, except beside narrow peaks and in dips. Those at the Fermi level are averaged over about 0.1 eV, so beside a steep edge they take in its tail.", "The rest of the states lies in shells that aren't named, such as most elements' outer s, or in no orbital, as between the atoms. Most metals' empty p shells aren't projected on, so their neighbours' counts and shares take in part of that weight.", "The empty d shell of Ca is projected on for the shares, and not for the counts.", "The d shell of Ca is wide enough to take in part of the neighbours' states, so its weight at the Fermi level can be too high.", "These states are calculated without spin–orbit coupling, which would split Ir 5d."], "values": {"filled_shells": {"Rh 4d": {"electrons_per_atom": 8.4, "centre_eV": -2.72, "lower_mark_eV": -5.1, "upper_mark_eV": -1.3}, "Ir 5d": {"electrons_per_atom": 8.1, "centre_eV": -3.35, "lower_mark_eV": -6.2, "upper_mark_eV": -1.4}, "Ga 4s": {"electrons_per_atom": 1.1, "centre_eV": -7.09, "lower_mark_eV": -9.8, "upper_mark_eV": -2.5}, "Ga 4p": {"electrons_per_atom": 2.2, "centre_eV": -3.73, "lower_mark_eV": -8.2, "upper_mark_eV": -0.9}}, "states_at_the_fermi_level_per_eV_per_atom": 0.42, "mean_states_per_eV_per_atom_in_ranges_from_the_fermi_level": {"−1.5 to 0 eV": 0.46, "−0.3 to 0 eV": 0.29, "0 to 0.3 eV": 0.43, "0 to 1.5 eV": 0.39}, "shares_at_the_fermi_level_percent": {"Rh 4d": 35, "Ga 4p": 28, "Ca 3d": 17, "Ir 5d": 9, "Ga 4s": 5, "the rest": 6}, "states_at_the_fermi_level_per_eV_per_atom_of_its_element": {"Ca 3d": 0.57, "Rh 4d": 0.58, "Ir 5d": 0.3, "Ga 4s": 0.041, "Ga 4p": 0.24}}, "structure": {"cell": {"a": 4.187, "c": 26.733}, "sites": [["Ca", "3a", 0, 0, 0], ["Rh", "6c", 0, 0, 0.234], ["Ir", "3b", 0, 0, 0.5], ["Ga", "6c", 0, 0, 0.1321], ["Ga", "6c", 0, 0, 0.4037]], "relaxed_in": "r²SCAN", "starting_structure": "a calculated one from the Alexandria database"}, "ground_state": {"method": "r²SCAN", "program": "our DFT code", "energy_above_hull_meV_per_atom": 97, "magnetic_order": "none"}, "notes_on_the_results": {"notes": ["Within 1.5 eV of the Fermi level the density of states, per eV and atom and averaged over about 0.1 eV, is highest (0.83) at the lower end of that range. Within 1.5 eV of the Fermi level it is lowest (0.20) at −0.25 eV."]}, "run_times": {"this_property": ["Our DFT code, r²SCAN single point with density of states, 2 runs (8 atoms, 10×10×10 k-mesh, 18×18×18 k-mesh for the density of states): 18 to 19 s each on 16 vCPUs (AMD EPYC).", "Of these, the runs added for the analysis of the shells (methods run: r²SCAN) used 4.8 vCPU-minutes.", "Of these, the runs added for the analysis of the Fermi level (methods run: r²SCAN) used 5.1 vCPU-minutes.", "A calculation may also rest on runs that weren't added for it."]}}